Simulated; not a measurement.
{"formula": "Gd2Mn2O5S2", "space_group": "I4/mmm", "property": "altermagnetism and spin splitting", "method": {"name": "r²SCAN", "program": "dft", "known_error": "Its classing of a given order agreed with a second analysis for all 137 antiferromagnets in our tests, so it is as sure as the calculated order and structure."}, "notes": ["These values belong to the calculated collinear order, which may well not be the real one, and another order would have others.", "In the calculated order, Mn spins are opposed in all of the Mn–Mn pairs at 3.43 Å and in none at 3.78 Å. In the calculated order, Gd spins are parallel out to 5.35 Å, and opposed in all of the Gd–Gd pairs at 7.07 Å and in none at 7.19 Å. The real crystal's pattern can be another.", "The remaining notes are on the crystal's structure and ground state.", "Without a U, r²SCAN can turn an insulating oxide or halide with moments into a metal.", "r²SCAN can give a metal moments that are too large, or that the real one lacks, and can choose the wrong order."], "caution": "The crystal's structure or ground state is in some doubt; see the notes after the results.", "values": {"is_altermagnet": false, "largest_spin_moment_within_a_sphere_μB": 6.89}, "structure": {"cell": {"a": 3.783, "c": 22.128}, "sites": [["Gd", "4e", 0, 0, 0.3403], ["Mn", "4e", 0, 0, 0.0776], ["O", "2a", 0, 0, 0], ["O", "8g", 0, 0.5, 0.0941], ["S", "4e", 0, 0, 0.2002]], "relaxed_in": "r²SCAN", "starting_structure": "a calculated one from the Alexandria database"}, "ground_state": {"method": "r²SCAN", "program": "dft", "energy_above_hull_meV_per_atom": 211, "magnetic_order": "antiferromagnetic", "kind_of_order_is_decided_in_this_method": false}, "notes_on_the_results": {"notes": ["It isn't an altermagnet, since a translation takes one spin's atoms to the other's, which makes the two spins' bands the same at every k-point. None of the orders that were searched is one.", "The remaining notes are on the crystal's structure and ground state.", "The magnetic order is undecided, since the lowest states are too close to rank with confidence."]}}